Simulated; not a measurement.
{"formula": "LaBrClF", "space_group": "R3m", "property": "one free layer's structure and bands, and the energy to peel it off the crystal", "method": {"name": "r²SCAN+rVV10, with HSE06 for the gap that is marked so", "program": "dft", "known_error": "In our tests its exfoliation energies lay within the wide scatter of measurements for three crystals and 35% under the one measurement for a fourth, the gaps of 11 monolayers were on average a fifth narrower than tunnelling spectra give on a substrate (which itself narrows them), and the ionisation energies of three dichalcogenides were within 0.15 eV of the usual values on a substrate, so that with the narrow gaps their affinities came out 0.4 to 0.6 eV too large, while wide-gap BN's ionisation energy was 1.5 eV too small. Those tests were all without HSE06."}, "notes": ["Here k is in the reciprocal vectors of the layer's cell.", "The layer is polar, so its ionisation energies and affinities are for its lower face and then its upper one, by the heights in its structure.", "The layer's values leave out spin–orbit coupling.", "The shortest contact between the crystal's layers is Br–Cl.", "The layer was relaxed with about 14 Å of vacuum between its images, keeping its symmetry, and wasn't tested for distortions or unstable vibrations. Its cell is converged to about 0.3% by its stress, with any steps made between relaxations in fixed cells.", "The space group and the ground state are the bulk crystal's, as are the sizes of the errors in the later notes, though their warnings about the method hold for the layer too.", "The remaining notes are on the crystal's structure and ground state.", "The gap of a halide in r²SCAN+rVV10 is typically 25 to 35% too narrow, by our tests."], "caution": "Some of these results are doubtful; see the notes after them.", "structure": {"free_layer": {"layer_group_in_its_standard_setting": "p3m1", "cell": {"a": 4.183, "b": 4.183, "gamma": 120.0}, "columns": ["element", "x", "y", "height_Å"], "atoms": [["La", 0.0, 0.0, -0.114], ["Br", 0.3333, 0.6667, 1.872], ["Cl", 0.3333, 0.6667, -1.872], ["F", 0.6667, 0.3333, -0.123]], "relaxed_in": "r²SCAN+rVV10"}, "bulk_crystal": {"cell": {"a": 4.183, "c": 20.052}, "sites": [["La", "3a", 0, 0, 0], ["Br", "3a", 0, 0, 0.4324], ["Cl", "3a", 0, 0, 0.2462], ["F", "3a", 0, 0, 0.6664]], "relaxed_in": "r²SCAN+rVV10", "starting_structure": "a calculated one from the Alexandria database"}}, "values": {"exfoliation_energy_meV_per_Å2": 11.4, "exfoliation_energy_meV_per_atom": 43, "layer_band_gap_eV": 4.55, "layer_gap_is_direct": null, "layer_least_direct_gap_eV": 4.61, "layer_least_direct_gap_at": "a point near k = (0.04, 0.02)", "layer_band_gap_hse06_eV": 5.64, "layer_ionisation_energy_eV": [8.01, 8.14], "layer_electron_affinity_eV": [3.46, 3.6], "layer_step_in_vacuum_level_eV": 0.13, "layer_magnetic_order": "none", "layer_thickness_between_outermost_nuclei_Å": 3.74, "layer_strain_when_freed_percent": 0.0, "layer_spacing_in_the_crystal_Å": 6.68, "shortest_contact_between_layers_Å": 3.81}, "ground_state": {"method": "r²SCAN+rVV10", "program": "dft", "energy_above_hull_meV_per_atom": 25, "magnetic_order": "none"}, "notes_on_the_results": {"notes": ["The layer's gap comes out indirect, with its valence top at Γ and its conduction bottom at M, but by under 0.1 eV, too little for the method to settle.", "In HSE06, by the DFT code, at the same positions and without spin–orbit coupling or a dipole correction, the layer's gap is 5.64 eV, direct or nearly so. The crystal's gap in HSE06 is 5.33 eV."]}, "run_times": {"this_property": ["r²SCAN+rVV10 single point, 7 runs (4 atoms): from 4 s (36 k-points, cell with vacuum) to 10 s (144 k-points) on 4 vCPUs, summing to 53 s.", "r²SCAN+rVV10 relaxation in a fixed cell, 2 runs (4 atoms, 36 k-points, cell with vacuum): 6 s (4 steps) and 9 s (5 steps) on 4 vCPUs.", "r²SCAN+rVV10 single point with band energies, 2 runs (4 atoms, 36 k-points, cell with vacuum): 11 s (bands at 50 k-points) and 13 s (bands at 40 k-points) on 4 vCPUs (Intel Xeon).", "HSE06 single point with band energies, 2 runs (4 atoms): 9 s (49 k-points, bands at 4 k-points) and 10 s (36 k-points, bands at 3 k-points, cell with vacuum) on 16 vCPUs (AMD EPYC).", "Together these used 11 vCPU-minutes."]}}